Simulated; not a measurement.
{"fragment": "AlH2(acac)", "formula": "AlC5H9O2", "abbreviations": {"acac": "acetylacetonate, C5H7O2"}, "face": "Ni₂Al₃(10-11)", "about": "Part of a network of reactions for the thermal atomic layer deposition of Ni2Al3 on itself. The slab was cut from the crystal at rev-vdW-DF2's lattice (a = 4.023, c = 4.895 Å), and is 8.5 Å thick, with its lowest 56% of atoms held and Al outermost. In rev-vdW-DF2 it had the lowest surface energy of 27 endings of 9 low-index faces that aren't polar, each in its smallest cell, at chemical potentials midway between those of the film's equilibria with its two neighbouring solids. In rev-vdW-DF2's tests of this slab with Cl, CO and an adatom, a finer k-mesh than the energies' moved an energy of adsorption by up to 0.01 eV (0.9%), a wider cell (where the site was the same) by 0.01 eV (0.9%), and more held layers by 0.04 eV (2.9%), where the percentages are of those energies' mean size.", "method": "Plane-wave PAW DFT. rev-vdW-DF2 made the structures and vibrations, from starts that learned potentials proposed, and r²SCAN+rVV10, optB88-vdW and RPBE are single points on those structures. optB88-vdW is close kin to rev-vdW-DF2, so their agreement shows little, and RPBE has no dispersion, so it binds large fragments too weakly. A star marks what is adsorbed. Each fragment is alone in its cell on a clean face, where a film that grows is crowded and rough. Energies are electronic, with no zero-point energy unless they say so. The slab is Al60Ni30, with its lowest 50 atoms held, in a cell of 1.21 nm² by 25 Å, with a dipole correction. Its k-mesh is 2×2 shifted for structures and 3×3 for energies, which are extrapolated from a Gaussian smearing of 0.2 eV. Each energy had a search for lower electronic states. rev-vdW-DF2's also tested for a magnet, and the other methods have spin only where it found one. Free molecules and solids were relaxed in rev-vdW-DF2 too, in cells and meshes of their own, and each method has one cutoff for them and the slab. Atoms count as bonded within 1.22 times the sum of their covalent radii plus 0.1 Å, and hollows of different stacking aren't told apart. Wavenumbers are with the slab held still, so by the reduced mass the stretch of a bond to one of its atoms is too low, by up to about half where that atom is much the lighter.", "search": "The learned potential PET-MAD relaxed 112 starts, which were made by docking it at random sites. It then tried 96 changes to the lowest. Another learned potential relaxed 144 more starts. DFT relaxed 5 of the proposed structures.", "known_errors": ["Against 9 binding energies of H, O and small molecules on Ru, Rh and Ir, derived from measurements, the mean absolute error was 0.33 eV (29% of the mean size) in rev-vdW-DF2, 0.49 (43%) in r²SCAN+rVV10, 0.33 (29%) in optB88-vdW and 0.29 (25%) in RPBE. In rev-vdW-DF2, all of them were too strong. RPBE's error is mostly that of NH₃ and two alkanes, which it binds too weakly or not at all. In rev-vdW-DF2, 7 differences between them of over 0.2 eV (0.61 on average) were 25% off, and 100% had the right sign. So rev-vdW-DF2 missed our pass mark (0.2 eV and 25%, with differences under 50% off and 85% right in sign). Trends between faces are barely tested. No measured case had a halogen, a precursor or a large ligand, or was on Mo or a compound.", "In all 26 whole reactions that were checked against tabulated enthalpies (of metal halides, carbonyls and RuO₄), all four methods put the way from the gaseous precursor to the film too far uphill, by a mean 1.6 to 1.9 eV a molecule (47% to 57% of the mean size). Their spread doesn't show this error, and how it's shared among the steps is unknown.", "A random 75 early fragments were searched again, about three times as hard and from another seed. In rev-vdW-DF2 that found a state over 0.1 eV lower (3% of a mean formation energy) in 6 of them, by at most 0.8 eV. The larger ones among them had had about 50 to 65 starts on PET-MAD, where later ones have 112."], "first_starts_that_became_something_else_on_PET-MAD": {"AlH(acac)* + H*": 20, "AlH(CH3CCHC(CH3)O)(OH)*": 1, "Al(acac)* + 2 H*": 1}, "adsorption_energy_eV": {"reaction": "AlH2(acac)(g) → AlH2(acac)*", "rev-vdW-DF2": -3.02, "r²SCAN+rVV10": -3.29, "optB88-vdW": -3.11, "RPBE": -1.51, "range": "1.78 eV, 65% of their mean size (0.27 eV without RPBE)", "signs": "agree"}, "formation_energy_eV": {"reaction": "Al(solid) + 5 CH4(g) + 2 H2O(g) → AlH2(acac)* + 7.5 H2(g)", "rev-vdW-DF2": 1.22, "r²SCAN+rVV10": 1.64, "optB88-vdW": 0.78, "RPBE": 3.67, "range": "2.89 eV, 158% of their mean size (0.86 eV without RPBE)", "signs": "agree"}, "desorption": {"about": "Whole, by detailed balance with an ideal gas, assuming that every collision sticks with no barrier, on 15 sites a nm². It may react sooner. The adsorbate's atoms vibrate harmonically on a rigid slab, with imaginary modes and those under 50 cm⁻¹ raised to that, which understates the entropy of what is loosely bound.", "°C": [200, 300, 400], "rev-vdW-DF2_zero_point_change_on_adsorbing_eV": -0.02, "free_energy_of_adsorption_at_10_Pa_eV": {"rev-vdW-DF2": [-1.48, -1.16, -0.84], "r²SCAN+rVV10": [-1.75, -1.43, -1.11], "optB88-vdW": [-1.58, -1.25, -0.93], "RPBE": [0.02, 0.35, 0.67]}, "log10_rate_constant_per_s": {"rev-vdW-DF2": [-11.9, -6.4, -2.5], "r²SCAN+rVV10": [-14.8, -8.7, -4.5], "optB88-vdW": [-12.9, -7.2, -3.2], "RPBE": [4.1, 6.8, 8.8], "range": [18.9, 15.5, 13.3], "range_without_RPBE": [2.9, 2.3, 2.0]}}, "in_rev-vdW-DF2": {"bonded": "Al to 4 Al; C to 1 Al; O to 1 Al (×2); H to 1 Al", "bonds_to_the_slab_Å": {"Al1–Al(s)": [2.77, 2.9, 2.95, 2.96], "C6–Al(s)": [2.15], "O7–Al(s)": [1.84], "O15–Al(s)": [1.95], "H16–Al(s)": [1.67]}, "own_bonds_Å": {"C2–C6": 1.52, "Al1–O7": 1.93, "C6–O7": 1.49, "C6–C8": 1.47, "C8–C10": 1.36, "C10–C11": 1.49, "Al1–O15": 1.88, "C10–O15": 1.4, "Al1–H17": 1.59}, "bader_charge_e": -2.18, "bader_charges_e": {"Al1": 1.87, "C2": 0.03, "C6": -0.1, "O7": -1.43, "C8": -0.07, "C10": 0.39, "C11": 0.04, "O15": -1.45}, "work_function_eV": {"clean": 3.87, "with_it": 3.86}, "largest_move_of_a_slab_atom_Å": 0.46, "wavenumbers_cm-1": "84 96 122 140 190 197 223 236 244 262 268 309 362 370 403 448 482 504 548 558 584 627 675 704 738 827 864 926 990 1005 1011 1051 1142 1168 1278 1348 1356 1407 1416 1424 1438 1528 1590 1868 2910 2911 2961 2968 2998 3026 3056", "poses_and_their_eV_above_it_on_the_structures_mesh": [["Al to 4 Al; C to 1 Al; O to 1 Al (×2); H to 1 Al", 0.0], ["Al to 4 Al; O to 1 Al (×2); C to 1 Al; H to 1 Al", 0.03], ["Al to 4 Al; C to 1 Al; O to 1 Al (×2); H to 1 Al", 0.06], ["Al to 1 Al; O to 1 Al (×2); C to 1 Al; H to 1 Al", 0.09], ["Al to 4 Al and 1 Ni; O to 1 Al (×2); C to 1 Al; H to 1 Al (×2)", 0.25]], "structure_Å": "Al1 0.00 0.00 2.17; C2 -2.68 -2.85 3.12; H3 -3.73 -3.05 3.39; H4 -2.26 -3.77 2.69; H5 -2.11 -2.61 4.04; C6 -2.59 -1.71 2.11; O7 -1.15 -1.51 1.81; C8 -3.19 -0.47 2.63; H9 -4.13 -0.60 3.18; C10 -2.70 0.80 2.58; C11 -3.26 1.96 3.33; H12 -3.38 2.84 2.68; H13 -4.24 1.72 3.78; H14 -2.56 2.25 4.14; O15 -1.50 1.11 1.93; H16 1.03 1.73 1.85; H17 0.53 -0.09 3.66; Al(s) -1.57 1.23 -0.01; Al(s) 1.77 -0.82 0.02; Al(s) 1.19 1.85 0.19; Al(s) -0.79 -1.53 0.01; Al(s) -3.54 -2.20 0.25"}, "run_times": ["a search for a fragment's poses with the learned potential PET-MAD (107 atoms): 1,053 s on 16 vCPUs (AMD EPYC).", "relaxations with a learned potential, and not DFT (107 atoms): 27 s on one shared H100.", "rev-vdW-DF2 relaxation of a slab, 6 runs (90 to 107 atoms): 31 to 155 s each on 16 vCPUs (AMD EPYC, Intel Xeon).", "rev-vdW-DF2 single point on a slab, with a search for lower electronic states, 4 runs (90 to 107 atoms): 43 to 650 s each on 16 vCPUs (AMD EPYC, Intel Xeon).", "r²SCAN+rVV10 single point on a slab, with a search for lower electronic states, 2 runs (90 to 107 atoms): 117 to 135 s each on 16 vCPUs (AMD EPYC).", "optB88-vdW single point on a slab, with a search for lower electronic states, 2 runs (90 to 107 atoms): 32 to 56 s each on 16 vCPUs (AMD EPYC).", "RPBE single point on a slab, with a search for lower electronic states, 2 runs (90 to 107 atoms): 32 to 42 s each on 16 vCPUs (AMD EPYC).", "rev-vdW-DF2 force constants of an adsorbate by finite differences in the DFT code, 3 runs (107 atoms): 418 to 924 s each on 16 vCPUs (AMD EPYC, Intel Xeon)."]}